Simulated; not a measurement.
{"formula": "BaLaAgSe3", "space_group": "Pnma", "property": "electric field gradients and quadrupole couplings", "method": {"name": "r²SCAN+rVV10", "program": "dft", "known_error": "In our tests on 74 crystals, 83 quadrupole couplings of various elements lay typically 10% from the measured ones, and within 25% four times in five, though small ones can be far off."}, "notes": ["The gradients are for atoms at rest. Vzz is the tensor's principal value of largest size. A coupling is the size of eQVzz/h, for the isotope's tabulated quadrupole moment Q (Stone, IAEA, INDC(NDS)-0833, 2021). A site's number counts its element's sites in the structure's order.", "The remaining notes are on the crystal's structure and ground state.", "r²SCAN+rVV10 puts Cu's and Ag's filled d levels too high, so such a compound's gap is typically 0.6 to 1.1 eV too narrow, and can close."], "structure": {"cell": {"a": 11.856, "b": 4.519, "c": 12.429}, "sites": [["Ag", "4c", 0.2461, 0.25, 0.2159], ["Ba", "4c", 0.3122, 0.25, 0.5029], ["La", "4c", 0.4896, 0.25, 0.8145], ["Se", "4c", 0.0386, 0.25, 0.1455], ["Se", "4c", 0.2233, 0.25, 0.815], ["Se", "4c", 0.3996, 0.25, 0.0595]], "relaxed_in": "r²SCAN+rVV10", "starting_structure": "a calculated one from the Open Quantum Materials Database"}, "values": {"sites": {"Ag": {"Vzz_1e21_V_per_m2": 3.91, "asymmetry": 0.32}, "Ba": {"Vzz_1e21_V_per_m2": -2.82, "asymmetry": 0.65, "isotope": "137Ba", "quadrupole_coupling_size_MHz": 16.1, "highest_NQR_line_MHz": 8.59}, "La": {"Vzz_1e21_V_per_m2": 3.47, "asymmetry": 0.1, "Vzz_axis": "towards a neighbouring Se", "isotope": "139La", "quadrupole_coupling_size_MHz": 17.3, "highest_NQR_line_MHz": 3.7}, "Se1": {"Vzz_1e21_V_per_m2": 6.9, "asymmetry": 0.15}, "Se2": {"Vzz_1e21_V_per_m2": 10.5, "asymmetry": 0.53}, "Se3": {"Vzz_1e21_V_per_m2": 7.58, "asymmetry": 0.09}}}, "ground_state": {"method": "r²SCAN+rVV10", "program": "dft", "energy_above_hull_meV_per_atom": 26, "magnetic_order": "none"}, "notes_on_the_results": {"notes": ["Among the atoms of La, Vzz lies along 2 different directions.", "The remaining notes are on the crystal's structure and ground state.", "The crystal lies 26 meV per atom above another structure of this formula, one built by analogy with a form of BaYAgSe₃, in space group Cmcm."]}, "run_times": {"this_property": ["r²SCAN+rVV10 single point with electric field gradients (24 atoms, 72 k-points): 26 s on 16 vCPUs (Intel Xeon)."]}}